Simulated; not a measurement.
{"formula": "YInTeO6", "space_group": "P-31c", "property": "elastic stiffness", "method": {"name": "r²SCAN, from the stresses under strains of about 1% with the atoms relaxed, at 0 K", "program": "dft", "known_error": "In our tests of r²SCAN on semiconductors and insulators without moments, the bulk modulus was typically 6% from the measured one (167 crystals), and the shear modulus 4%, mostly too high (57)."}, "notes": ["The constants are the independent ones, in Voigt's notation, with x along a and y in the plane of a and b.", "The first three moduli are a polycrystal's, as Hill's means of Reuss's and Voigt's bounds, and they give the sound speeds and the Debye temperature. The hydrostatic bulk modulus is a single crystal's, in the limit of zero pressure. The minimum conductivity is Cahill's estimate of what vibrations alone would carry in the same solid fully disordered, at high temperature, and isn't the crystal's.", "An elastically stable crystal can still have unstable vibrations.", "The values leave out spin–orbit coupling.", "The remaining notes are on the crystal's structure and ground state.", "The gap in r²SCAN is typically 20 to 30% too narrow, by our tests."], "structure": {"cell": {"a": 5.349, "c": 9.566}, "sites": [["Y", "2b", 0, 0, 0], ["In", "2c", "1/3", "2/3", 0.25], ["Te", "2d", "2/3", "1/3", 0.25], ["O", "12i", 0.0329, 0.3704, 0.6363]], "relaxed_in": "r²SCAN", "starting_structure": "a calculated one from the Alexandria database"}, "values": {"bulk_modulus_GPa": 148, "shear_modulus_GPa": 71.5, "young_modulus_GPa": 185, "poisson_ratio": 0.29, "elastically_stable": true, "elastic_constants_GPa": {"C11": 281, "C12": 135, "C13": 101, "C33": 165, "C44": 84.3, "C15": 16.7}, "density_g_per_cm3": 5.99, "hydrostatic_bulk_modulus_GPa": 141, "bulk_modulus_bounds_GPa": [141, 156], "shear_modulus_bounds_GPa": [68.6, 74.3], "universal_anisotropy_index": 0.52, "bulk_over_shear_modulus": 2.08, "young_moduli_along_x_y_z_GPa": [189, 189, 117], "linear_compressibilities_along_x_y_z_per_TPa": [1.33, 1.33, 4.42], "longitudinal_sound_speed_km_per_s": 6.38, "transverse_sound_speed_km_per_s": 3.45, "mean_sound_speed_km_per_s": 3.85, "debye_temperature_K": 486, "minimum_lattice_thermal_conductivity_W_per_m_K": 1.3}, "ground_state": {"method": "r²SCAN", "program": "dft", "energy_above_hull_meV_per_atom": 34, "magnetic_order": "none"}, "run_times": {"this_property": ["r²SCAN relaxation in a fixed cell for the elastic constants, 5 runs (18 atoms, 75 k-points): from 5 s (1 step) to 15 s (5 steps) on 16 vCPUs (AMD EPYC), summing to 54 s."]}}